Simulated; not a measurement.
{"formula": "GaOF", "space_group": "Pmmn", "property": "effective masses", "method": {"name": "r²SCAN+rVV10 without spin–orbit coupling or phonons, as the bare bands' conductivity masses, averaged over each edge's carriers at 300 K", "program": "The DFT code and BoltzTraP2 26.3.1", "known_error": "In our tests against HSE06 with spin–orbit coupling, r²SCAN's mean masses were 8% off for the electrons of 12 semiconductors and 13% off for the holes of nine, which were mostly too light."}, "notes": ["The layers lie in the ab plane.", "A carrier's mass is the harmonic mean over directions.", "The distance to the next band is the least at one k-point, among the states within 0.1 eV of the edge.", "Values are capped at 50 mₑ. A heavier mass is only rough, and the interpolation's noise can make it far too light.", "The remaining notes are on the crystal's structure and ground state.", "The gap in r²SCAN+rVV10 is typically 20 to 30% too narrow, by our tests."], "caution": "The crystal's structure or ground state is in some doubt; see the notes after the results.", "structure": {"origin_choice": 2, "cell": {"a": 2.99, "b": 3.767, "c": 5.652}, "sites": [["Ga", "2a", 0.25, 0.25, 0.1579], ["O", "2b", 0.25, 0.75, 0.0873], ["F", "2b", 0.25, 0.75, 0.6277]], "relaxed_in": "r²SCAN+rVV10", "starting_structure": "a calculated one from the Open Quantum Materials Database"}, "values": {"electron_mass_mₑ": 0.38, "electron_masses_by_direction_mₑ": {"along b": 0.35, "along a": 0.36, "along c": 0.46}, "electron_mass_within_layers_mₑ": 0.35, "electron_density_of_states_mass_mₑ": 0.38, "effective_density_of_conduction_states_at_300_K_per_cm3": 5.9e+18, "conduction_bottom_at": "Γ", "distance_to_the_next_conduction_band_eV": 2.86, "hole_mass_mₑ": 1.6, "hole_masses_by_direction_mₑ": {"along a": 0.65, "along b": 2.8, "along c": "over 50"}, "hole_mass_within_layers_mₑ": 1.1, "hole_density_of_states_mass_mₑ": 4.4, "effective_density_of_valence_states_at_300_K_per_cm3": 2.3e+20, "valence_top_at": "Γ", "distance_to_the_next_valence_band_eV": 0.84}, "ground_state": {"method": "r²SCAN+rVV10", "program": "dft", "energy_above_hull_meV_per_atom": 64, "magnetic_order": "none"}, "notes_on_the_results": {"notes": ["Holes, whose edge lies at Γ: 0.65 mₑ along a, 2.76 along b and 3800 along c, with a harmonic mean of 1.57. Within the layers the mass runs from 0.65 mₑ along a to 2.76 along b, with a harmonic mean of 1.05. Their density-of-states mass, with all bands and valleys, is 4.43 mₑ. At the edge's own wavevector, the next band lies 1.36 eV lower. Among the states within 0.1 eV of the edge, that vertical distance falls to about 0.84 eV.", "The remaining notes are on the crystal's structure and ground state.", "Another structure of this formula, one from OQMD in space group P4_12_12, lies 48 meV per atom below the crystal."]}, "run_times": {"this_property": ["r²SCAN+rVV10 single point with band energies, 6 runs (6 atoms, 144 k-points): from 5 s (bands at 1 k-point) to 9 s (bands at 320 k-points) on 4 vCPUs, summing to 44 s.", "BoltzTraP2, band interpolation and Boltzmann transport (6 atoms, 3 bands, 664 irreducible k-points): 12 s on 4 vCPUs (AMD EPYC).", "Together these used 3.7 vCPU-minutes."]}}